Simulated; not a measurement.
{"formula": "Hf2RuAu", "space_group": "P4/mmm", "property": "Bader charges", "method": {"name": "r²SCAN, with Bader's analysis of the density", "program": "our DFT code", "known_error": "In our tests on over 100 crystals, our DFT code's and VASP's mean charges of an element differed by 0.01 e in the median, and by about 0.3 e at most, in perchlorates, where our DFT code's match a calculation with all the electrons."}, "notes": ["A Bader charge is not an oxidation state: in a salt it's usually smaller, and in an alloy it also counts how the atoms share the space.", "Our own script averages the atoms' charges, and gives any maximum of the density on a bond between two like atoms of a non-metal or metalloid to those atoms.", "Electrons between the atoms, as in an electride, count as an atom's unless the density has a maximum there.", "The values leave out spin–orbit coupling."], "values": {"mean_charges_e": {"Hf": 1.59, "Ru": -1.69, "Au": -1.48}, "mean_basin_volumes_Å3": {"Hf": 13.7, "Ru": 21.6, "Au": 23.8}}, "structure": {"cell": {"a": 3.208, "c": 7.065}, "sites": [["Hf", "2g", 0, 0, 0.232], ["Ru", "1c", 0.5, 0.5, 0], ["Au", "1d", 0.5, 0.5, 0.5]], "relaxed_in": "r²SCAN", "starting_structure": "a calculated one from the Alexandria database"}, "ground_state": {"method": "r²SCAN", "program": "our DFT code", "energy_above_hull_meV_per_atom": 101, "magnetic_order": "none"}, "run_times": {"this_property": ["Our DFT code, r²SCAN single point with Bader charges (4 atoms, 2,890 k-points): 40 s on 4 vCPUs (Intel Xeon)."]}}